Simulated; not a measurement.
{"material": "amorphous Ga₀.₅Si₀.₅O₁.₀₇N₀.₄₆ on InSb", "family": "amorphous insulators on silicon, germanium and other cubic channels", "design": {"channel": "InSb", "host": "Si", "guest": "Ga", "share": 0.5, "nitrogen": 0.3}, "what": "one periodic stack of amorphous Ga₀.₅Si₀.₅O₁.₀₇N₀.₄₆ and InSb(001), with two interfaces", "formula": "Ga43In48N43O98Sb40Si43", "method": "A stack is periodic, with two abrupt interfaces on InSb(001), and has no native oxide, interlayer, hydrogen or fixed charge. Both of the channel's faces end in In. The insulator has just enough extra anions to take the electrons of the faces' cut bonds. The insulator was melted and quenched between the faces by the learned potential PET-MAD, with every mass set to 25 u, under restraints that keep the channel whole, its back bonds free of anions, the anions apart and the film unpolarised. Then r²SCAN relaxed it for up to about eight steps at one k-point, with the channel's inner planes held, and lined up the two sides by the potentials at their atoms. The insulator's edges are medians over 6 cells of the glass alone, which PET-MAD quenched and r²SCAN relaxed. They are from PBE0 with 1/ε∞ of exact exchange, in one snapshot of PET-MAD's zero-point and 300 K vibrations. The channel's edges are HSE06's at r²SCAN's lattice, with the valence edge raised as spin–orbit coupling raises r²SCAN's. The code is our DFT code, but for the channel's lattice and spin–orbit shift and the glass's ε∞, which are VASP's.", "check_against_measurements": {"summary": "This method failed its check, against internal photoemission from one group on 12 channels and photoemission from seven groups on silicon. Between channels, a change in the insulator's conduction edge over the channel's valence edge was 0.68 eV off (root mean square), where 0.5 was allowed and predicting no change gives 0.70. A change of insulator was 0.69 eV off for electrons, against 0.64, and 0.87 for holes, against 0.92. Without silica, both were about twice as far off as predicting no change. Against internal photoemission, the conduction edges of insulators other than silica lay 0.5 eV too low on silicon, on average, and 0.5 eV too high on germanium. Barriers for holes were 0.7 eV too high on average, and Al₂O₃'s and HfO₂'s on silicon 0.9 to 2.3 eV too high. Nine of the alloy channels weren't compared, SiGe among them. The channel's gap, which the barrier for electrons subtracts, is unchecked, as are the density, the permittivity and the bonds.", "properties": {}}, "caveats": ["The potential feels no long-range field, and it sets where the ions near the interface end up, and so the interface's dipole. Melting eight pairs again in r²SCAN moved their mean barriers by up to 0.7 eV, and the standard errors leave that out.", "A stack has a gap if r²SCAN gives it over 0.3 eV at its one k-point. The others are averaged in, and the mean is unsound if they are the majority.", "By our own rule, a cell is partly crystallised if its cations' strongest Bragg peak is over half a perfect crystal's. Glassy ones have 0.15 to 0.4 of it, and some lie between.", "The hybrid's gaps of these glasses can miss those of real films by about 2 eV either way. Silica's is 9.9 eV against a measured 8.9 (Afanas'ev and Stesmans, 2000)."], "caution": "Some of these results are doubtful; see the notes after them.", "this_stack": {"electron_barrier_ev": 3.025, "hole_barrier_ev": 2.251, "r2scan_gap_at_one_k_point_ev": 0.743}, "mean_of_all_stacks": {"electron_barrier_ev": 2.907, "hole_barrier_ev": 2.369, "percent_with_a_gap": 80.0}, "partly_crystallised": false, "strongest_bragg_peak_of_the_cations": 0.125, "mean_atom_of_the_channel_faces": {"bonds_to_insulator_anions": 2.188, "bonds_to_insulator_cations": 0.312, "bonds_along_the_face": 0.0, "share_with_under_four_bonds": 0.125}, "largest_force_left_ev_angstrom": 0.12, "quench_ps": 14.4, "structure_from_learned_potential": {"lattice_angstrom": [[13.113, 0.0, 0.0], [0.0, 13.113, 0.0], [0.0, 0.0, 35.243]], "sites_fractional": [["In", 0.9714, 0.9784, 0.4406], ["In", 0.2876, 0.2582, 0.4416], ["In", 0.0171, 0.4103, 0.4862], ["In", 0.2146, 0.788, 0.4717], ["In", 0.5328, 0.9908, 0.4664], ["In", 0.7273, 0.2942, 0.468], ["In", 0.4656, 0.5199, 0.4673], ["In", 0.7478, 0.7113, 0.4552], ["Sb", 0.1198, 0.374, 0.4179], ["Sb", 0.3993, 0.0993, 0.4141], ["Sb", 0.1264, 0.8716, 0.407], ["Sb", 0.3535, 0.653, 0.4214], ["Sb", 0.6053, 0.3975, 0.4173], ["Sb", 0.8505, 0.1418, 0.4209], ["Sb", 0.6317, 0.8616, 0.4159], ["Sb", 0.8984, 0.5931, 0.4218], ["In", 0.9924, 0.2447, 0.3725], ["In", 0.2553, 0.0038, 0.3684], ["In", 0.9859, 0.7341, 0.3713], ["In", 0.2538, 0.5103, 0.3735], ["In", 0.5068, 0.2516, 0.3717], ["In", 0.7493, 0.0018, 0.3716], ["In", 0.4936, 0.7444, 0.3717], ["In", 0.7536, 0.5027, 0.373], ["Sb", 0.125, 0.125, 0.3256], ["Sb", 0.375, 0.375, 0.3256], ["Sb", 0.125, 0.625, 0.3256], ["Sb", 0.375, 0.875, 0.3256], ["Sb", 0.625, 0.125, 0.3256], ["Sb", 0.875, 0.375, 0.3256], ["Sb", 0.625, 0.625, 0.3256], ["Sb", 0.875, 0.875, 0.3256], ["In", 0.0, 0.0, 0.2791], ["In", 0.25, 0.25, 0.2791], ["In", 0.0, 0.5, 0.2791], ["In", 0.25, 0.75, 0.2791], ["In", 0.5, 0.0, 0.2791], ["In", 0.75, 0.25, 0.2791], ["In", 0.5, 0.5, 0.2791], ["In", 0.75, 0.75, 0.2791], ["Sb", 0.125, 0.375, 0.2325], ["Sb", 0.375, 0.125, 0.2325], ["Sb", 0.125, 0.875, 0.2325], ["Sb", 0.375, 0.625, 0.2325], ["Sb", 0.625, 0.375, 0.2325], ["Sb", 0.875, 0.125, 0.2325], ["Sb", 0.625, 0.875, 0.2325], ["Sb", 0.875, 0.625, 0.2325], ["In", 0.0, 0.25, 0.186], ["In", 0.25, 0.0, 0.186], ["In", 0.0, 0.75, 0.186], ["In", 0.25, 0.5, 0.186], ["In", 0.5, 0.25, 0.186], ["In", 0.75, 0.0, 0.186], ["In", 0.5, 0.75, 0.186], ["In", 0.75, 0.5, 0.186], ["Sb", 0.125, 0.125, 0.1395], ["Sb", 0.375, 0.375, 0.1395], ["Sb", 0.125, 0.625, 0.1395], ["Sb", 0.375, 0.875, 0.1395], ["Sb", 0.625, 0.125, 0.1395], ["Sb", 0.875, 0.375, 0.1395], ["Sb", 0.625, 0.625, 0.1395], ["Sb", 0.875, 0.875, 0.1395], ["In", 0.9983, 0.9951, 0.0921], ["In", 0.255, 0.2493, 0.0927], ["In", 0.9973, 0.5003, 0.0941], ["In", 0.2468, 0.7483, 0.0933], ["In", 0.4952, 0.0083, 0.0951], ["In", 0.7489, 0.2501, 0.089], ["In", 0.5136, 0.4893, 0.0935], ["In", 0.7536, 0.7511, 0.0939], ["Sb", 0.1271, 0.3792, 0.0479], ["Sb", 0.3952, 0.1412, 0.0465], ["Sb", 0.1135, 0.86, 0.0471], ["Sb", 0.3709, 0.6031, 0.054], ["Sb", 0.641, 0.3909, 0.0369], ["Sb", 0.8601, 0.1047, 0.0402], ["Sb", 0.6354, 0.8911, 0.0524], ["Sb", 0.8691, 0.6201, 0.0465], ["In", 0.0317, 0.211, 0.0165], ["In", 0.2448, 0.0105, 0.0203], ["In", 0.0378, 0.6784, 0.0036], ["In", 0.2821, 0.4647, 0.0], ["In", 0.4974, 0.2878, 0.9914], ["In", 0.7368, 0.9737, 0.9861], ["In", 0.4786, 0.7674, 0.0263], ["In", 0.7571, 0.5328, 0.9843], ["O", 0.5936, 0.6986, 0.9943], ["O", 0.6825, 0.5709, 0.8647], ["O", 0.5154, 0.1072, 0.9024], ["Ga", 0.7954, 0.3263, 0.8624], ["O", 0.5161, 0.5095, 0.6023], ["Si", 0.3058, 0.585, 0.7185], ["O", 0.208, 0.6539, 0.8124], ["O", 0.2481, 0.6826, 0.6389], ["O", 0.5884, 0.3071, 0.6], ["Si", 0.954, 0.0787, 0.7232], ["Ga", 0.2696, 0.1162, 0.534], ["Si", 0.7236, 0.8557, 0.8993], ["Ga", 0.4975, 0.5458, 0.7768], ["N", 0.5708, 0.0852, 0.7091], ["Si", 0.4162, 0.6977, 0.8294], ["N", 0.1787, 0.893, 0.5171], ["O", 0.972, 0.2083, 0.7296], ["O", 0.949, 0.7239, 0.6812], ["Si", 0.329, 0.3508, 0.5116], ["Si", 0.8438, 0.0499, 0.55], ["N", 0.7037, 0.2552, 0.5279], ["Si", 0.6528, 0.5871, 0.5174], ["N", 0.4494, 0.7254, 0.5909], ["Si", 0.8684, 0.6805, 0.7116], ["Si", 0.8786, 0.1352, 0.8708], ["O", 0.9036, 0.0313, 0.7618], ["N", 0.1385, 0.2938, 0.8532], ["O", 0.7192, 0.9308, 0.6536], ["Ga", 0.1644, 0.447, 0.6773], ["Ga", 0.6365, 0.186, 0.7391], ["O", 0.6554, 0.1343, 0.6292], ["Ga", 0.088, 0.9826, 0.5425], ["Si", 0.4071, 0.8351, 0.6086], ["Ga", 0.4723, 0.1503, 0.8553], ["Ga", 0.4804, 0.7523, 0.6893], ["N", 0.3385, 0.1107, 0.8433], ["O", 0.5261, 0.702, 0.8533], ["Ga", 0.6519, 0.0442, 0.6687], ["Ga", 0.6564, 0.7129, 0.8298], ["Si", 0.3362, 0.4725, 0.9031], ["O", 0.6736, 0.8833, 0.5842], ["O", 0.4355, 0.954, 0.7645], ["Si", 0.2334, 0.3425, 0.6045], ["Ga", 0.175, 0.1047, 0.6953], ["O", 0.5371, 0.0503, 0.8232], ["Si", 0.7213, 0.3991, 0.7067], ["O", 0.7669, 0.8192, 0.5087], ["Si", 0.0708, 0.2817, 0.7376], ["Si", 0.768, 0.6321, 0.8931], ["O", 0.5587, 0.636, 0.6765], ["O", 0.8998, 0.1554, 0.542], ["O", 0.0745, 0.5502, 0.6699], ["Ga", 0.8643, 0.5306, 0.5517], ["Ga", 0.5681, 0.6498, 0.5962], ["Si", 0.298, 0.2473, 0.7531], ["Ga", 0.1846, 0.7299, 0.5969], ["Ga", 0.2045, 0.9536, 0.6187], ["O", 0.8906, 0.5214, 0.6528], ["O", 0.2282, 0.4271, 0.5135], ["O", 0.9885, 0.8267, 0.8914], ["N", 0.077, 0.9641, 0.5944], ["O", 0.4269, 0.8903, 0.926], ["N", 0.8114, 0.4042, 0.5737], ["Ga", 0.3873, 0.0586, 0.7964], ["O", 0.4066, 0.5866, 0.8125], ["Si", 0.1472, 0.5764, 0.785], ["Si", 0.3345, 0.1477, 0.6353], ["N", 0.3892, 0.5707, 0.5263], ["O", 0.9275, 0.3455, 0.8453], ["O", 0.0312, 0.2063, 0.5949], ["O", 0.1331, 0.1107, 0.9929], ["Ga", 0.6501, 0.8247, 0.5397], ["Ga", 0.5022, 0.349, 0.8964], ["O", 0.0698, 0.0377, 0.7188], ["O", 0.2022, 0.5855, 0.7444], ["Si", 0.818, 0.0845, 0.7896], ["O", 0.0297, 0.6138, 0.7865], ["Ga", 0.9899, 0.6214, 0.6401], ["Si", 0.936, 0.7467, 0.5855], ["Ga", 0.4277, 0.0875, 0.7126], ["O", 0.3363, 0.3451, 0.9033], ["N", 0.2106, 0.1624, 0.9174], ["O", 0.5715, 0.2817, 0.9362], ["O", 0.775, 0.5971, 0.5209], ["O", 0.3224, 0.7072, 0.7059], ["O", 0.9764, 0.2, 0.8896], ["N", 0.3638, 0.0072, 0.534], ["Si", 0.3328, 0.876, 0.9599], ["O", 0.5134, 0.6857, 0.9249], ["Si", 0.2944, 0.8909, 0.5382], ["Si", 0.037, 0.2615, 0.6362], ["Ga", 0.6483, 0.169, 0.9143], ["N", 0.3975, 0.8287, 0.6568], ["Ga", 0.2441, 0.5665, 0.5212], ["Si", 0.6765, 0.6022, 0.6645], ["Ga", 0.0023, 0.6926, 0.9016], ["O", 0.4567, 0.158, 0.6265], ["O", 0.0645, 0.301, 0.7824], ["O", 0.9247, 0.8438, 0.4663], ["O", 0.7004, 0.2753, 0.701], ["Si", 0.891, 0.8447, 0.5101], ["Si", 0.0184, 0.3127, 0.8736], ["N", 0.7453, 0.6641, 0.6991], ["N", 0.6442, 0.9375, 0.876], ["Ga", 0.4412, 0.7019, 0.5384], ["N", 0.3672, 0.1423, 0.7561], ["Ga", 0.6673, 0.3679, 0.5581], ["O", 0.1536, 0.4656, 0.8043], ["O", 0.2986, 0.267, 0.6313], ["O", 0.1984, 0.2784, 0.5671], ["O", 0.6114, 0.4765, 0.532], ["N", 0.8382, 0.0141, 0.5958], ["O", 0.5585, 0.4461, 0.8053], ["O", 0.8388, 0.5445, 0.7993], ["Ga", 0.0524, 0.6576, 0.5243], ["O", 0.354, 0.3285, 0.7266], ["O", 0.6736, 0.4574, 0.742], ["Si", 0.563, 0.178, 0.6047], ["Ga", 0.651, 0.6956, 0.738], ["Ga", 0.9636, 0.0047, 0.6206], ["O", 0.7382, 0.0024, 0.8093], ["N", 0.7072, 0.6258, 0.9372], ["Ga", 0.4057, 0.4789, 0.5709], ["N", 0.0436, 0.7434, 0.6146], ["Si", 0.7672, 0.9112, 0.6116], ["O", 0.5962, 0.1266, 0.4838], ["O", 0.8784, 0.1396, 0.8244], ["N", 0.9605, 0.7642, 0.5381], ["Ga", 0.0462, 0.8333, 0.66], ["Si", 0.2147, 0.6551, 0.9577], ["Ga", 0.2328, 0.1873, 0.8649], ["Si", 0.3953, 0.4272, 0.7036], ["O", 0.09, 0.1781, 0.6628], ["Si", 0.6447, 0.1375, 0.5259], ["O", 0.8692, 0.7194, 0.7568], ["O", 0.5481, 0.926, 0.5242], ["O", 0.8943, 0.4812, 0.9635], ["O", 0.1549, 0.6421, 0.4873], ["N", 0.4659, 0.4858, 0.9024], ["O", 0.1985, 0.6323, 0.003], ["Si", 0.4989, 0.851, 0.7724], ["O", 0.3001, 0.2297, 0.5032], ["Si", 0.6313, 0.9696, 0.8287], ["N", 0.1874, 0.8688, 0.6652], ["N", 0.5366, 0.2781, 0.8531], ["Si", 0.9424, 0.9305, 0.9087], ["N", 0.1275, 0.1175, 0.5303], ["Ga", 0.9614, 0.4606, 0.6951], ["O", 0.1248, 0.3603, 0.6298], ["Si", 0.2323, 0.6288, 0.856], ["O", 0.4697, 0.9393, 0.5952], ["Si", 0.9021, 0.4731, 0.9174], ["O", 0.7136, 0.3613, 0.8206], ["Ga", 0.5487, 0.9747, 0.9152], ["N", 0.8931, 0.5977, 0.8973], ["O", 0.6888, 0.6369, 0.6207], ["O", 0.183, 0.2187, 0.7323], ["O", 0.8481, 0.8138, 0.6056], ["N", 0.5469, 0.7922, 0.7333], ["Si", 0.1551, 0.3431, 0.8091], ["O", 0.9031, 0.0156, 0.879], ["N", 0.3137, 0.0961, 0.6789], ["O", 0.1209, 0.6249, 0.8772], ["O", 0.9181, 0.5682, 0.7277], ["O", 0.643, 0.0498, 0.9487], ["Ga", 0.865, 0.2903, 0.5383], ["O", 0.418, 0.7833, 0.7971], ["O", 0.8, 0.4156, 0.9027], ["O", 0.2858, 0.4505, 0.5973], ["O", 0.247, 0.9648, 0.9592], ["N", 0.7462, 0.7516, 0.8718], ["O", 0.8452, 0.3842, 0.7127], ["N", 0.0827, 0.6518, 0.9456], ["O", 0.4095, 0.3556, 0.5458], ["O", 0.0193, 0.3105, 0.5334], ["O", 0.3846, 0.8819, 0.0013], ["O", 0.6224, 0.6037, 0.4728], ["Si", 0.9135, 0.6074, 0.7731], ["O", 0.7561, 0.1626, 0.7638], ["N", 0.021, 0.4146, 0.9074], ["Si", 0.4846, 0.001, 0.5555], ["Ga", 0.3927, 0.7494, 0.9096], ["O", 0.3822, 0.3759, 0.4699], ["O", 0.2638, 0.3, 0.7929], ["N", 0.6919, 0.462, 0.6628], ["N", 0.2932, 0.7549, 0.9481], ["N", 0.2831, 0.8525, 0.5866], ["O", 0.5971, 0.8636, 0.8042], ["N", 0.2572, 0.5304, 0.9393], ["O", 0.8241, 0.8968, 0.926], ["Ga", 0.1391, 0.0597, 0.9431], ["O", 0.6492, 0.8295, 0.938], ["Si", 0.2791, 0.7749, 0.6672], ["O", 0.9581, 0.937, 0.6646], ["Ga", 0.7075, 0.4953, 0.7921], ["N", 0.3293, 0.7133, 0.8653], ["N", 0.5523, 0.1155, 0.5608], ["O", 0.1638, 0.6349, 0.5586], ["Ga", 0.837, 0.4101, 0.6275], ["O", 0.2735, 0.0775, 0.6044], ["Ga", 0.5532, 0.5848, 0.8866], ["Ga", 0.5658, 0.4155, 0.6382], ["Si", 0.0887, 0.2233, 0.5545], ["O", 0.0216, 0.9832, 0.9379], ["O", 0.2727, 0.5125, 0.8663], ["Ga", 0.8558, 0.243, 0.6923], ["O", 0.9847, 0.5327, 0.5227], ["N", 0.294, 0.4923, 0.6841], ["N", 0.7661, 0.1923, 0.8855], ["N", 0.4194, 0.5307, 0.7337], ["O", 0.9086, 0.6231, 0.589], ["Ga", 0.1164, 0.5163, 0.9166], ["O", 0.4825, 0.3834, 0.6762], ["O", 0.8628, 0.3585, 0.491], ["Si", 0.617, 0.7105, 0.9506], ["N", 0.5945, 0.688, 0.541], ["O", 0.9171, 0.9635, 0.5257], ["N", 0.6354, 0.6302, 0.7854], ["Ga", 0.2819, 0.2579, 0.9432], ["O", 0.7329, 0.0484, 0.5295], ["N", 0.3416, 0.3196, 0.9841], ["O", 0.8624, 0.1018, 0.6918], ["O", 0.57, 0.2577, 0.7763], ["N", 0.0735, 0.3842, 0.7105], ["Si", 0.5903, 0.3266, 0.8129], ["N", 0.9183, 0.3036, 0.6485], ["O", 0.3571, 0.7999, 0.5143]]}, "structure_after_r2scan": {"lattice_angstrom": [[13.113, 0.0, 0.0], [0.0, 13.113, 0.0], [0.0, 0.0, 35.243]], "sites_fractional": [["In", 0.9722, 0.9876, 0.4446], ["In", 0.2871, 0.2531, 0.4472], ["In", 0.0118, 0.4186, 0.4859], ["In", 0.2134, 0.7928, 0.4735], ["In", 0.5272, 0.9953, 0.4681], ["In", 0.7271, 0.2942, 0.4676], ["In", 0.4627, 0.5224, 0.4709], ["In", 0.7484, 0.717, 0.4572], ["Sb", 0.1236, 0.3697, 0.4199], ["Sb", 0.3982, 0.1021, 0.4146], ["Sb", 0.1229, 0.8776, 0.4091], ["Sb", 0.3526, 0.6541, 0.4226], ["Sb", 0.6028, 0.4019, 0.4189], ["Sb", 0.8487, 0.1449, 0.421], ["Sb", 0.63, 0.864, 0.4178], ["Sb", 0.897, 0.5971, 0.4231], ["In", 0.9943, 0.2462, 0.373], ["In", 0.2547, 0.0034, 0.3689], ["In", 0.9872, 0.7363, 0.3722], ["In", 0.2527, 0.5092, 0.3751], ["In", 0.508, 0.2545, 0.3724], ["In", 0.7484, 0.0004, 0.3723], ["In", 0.4943, 0.7449, 0.3727], ["In", 0.7535, 0.5042, 0.3738], ["Sb", 0.125, 0.125, 0.3256], ["Sb", 0.375, 0.375, 0.3256], ["Sb", 0.125, 0.625, 0.3256], ["Sb", 0.375, 0.875, 0.3256], ["Sb", 0.625, 0.125, 0.3256], ["Sb", 0.875, 0.375, 0.3256], ["Sb", 0.625, 0.625, 0.3256], ["Sb", 0.875, 0.875, 0.3256], ["In", 0.0, 0.0, 0.2791], ["In", 0.25, 0.25, 0.2791], ["In", 0.0, 0.5, 0.2791], ["In", 0.25, 0.75, 0.2791], ["In", 0.5, 0.0, 0.2791], ["In", 0.75, 0.25, 0.2791], ["In", 0.5, 0.5, 0.2791], ["In", 0.75, 0.75, 0.2791], ["Sb", 0.125, 0.375, 0.2325], ["Sb", 0.375, 0.125, 0.2325], ["Sb", 0.125, 0.875, 0.2325], ["Sb", 0.375, 0.625, 0.2325], ["Sb", 0.625, 0.375, 0.2325], ["Sb", 0.875, 0.125, 0.2325], ["Sb", 0.625, 0.875, 0.2325], ["Sb", 0.875, 0.625, 0.2325], ["In", 0.0, 0.25, 0.186], ["In", 0.25, 0.0, 0.186], ["In", 0.0, 0.75, 0.186], ["In", 0.25, 0.5, 0.186], ["In", 0.5, 0.25, 0.186], ["In", 0.75, 0.0, 0.186], ["In", 0.5, 0.75, 0.186], ["In", 0.75, 0.5, 0.186], ["Sb", 0.125, 0.125, 0.1395], ["Sb", 0.375, 0.375, 0.1395], ["Sb", 0.125, 0.625, 0.1395], ["Sb", 0.375, 0.875, 0.1395], ["Sb", 0.625, 0.125, 0.1395], ["Sb", 0.875, 0.375, 0.1395], ["Sb", 0.625, 0.625, 0.1395], ["Sb", 0.875, 0.875, 0.1395], ["In", 0.9953, 0.9976, 0.0919], ["In", 0.2525, 0.2515, 0.0924], ["In", 0.9976, 0.4995, 0.0933], ["In", 0.2472, 0.748, 0.0937], ["In", 0.4933, 0.0115, 0.0947], ["In", 0.7476, 0.2509, 0.0884], ["In", 0.5134, 0.491, 0.093], ["In", 0.7528, 0.7518, 0.0935], ["Sb", 0.1269, 0.3799, 0.046], ["Sb", 0.3938, 0.1446, 0.0455], ["Sb", 0.1154, 0.8636, 0.0473], ["Sb", 0.3725, 0.607, 0.0531], ["Sb", 0.6418, 0.3932, 0.0366], ["Sb", 0.8583, 0.1041, 0.039], ["Sb", 0.6398, 0.8976, 0.0519], ["Sb", 0.8709, 0.6227, 0.0461], ["In", 0.0292, 0.2116, 0.0146], ["In", 0.2465, 0.0121, 0.0193], ["In", 0.0394, 0.687, 0.0041], ["In", 0.2836, 0.4684, 0.9995], ["In", 0.4962, 0.2897, 0.9915], ["In", 0.7367, 0.9733, 0.9836], ["In", 0.4801, 0.7745, 0.0272], ["In", 0.7593, 0.5341, 0.9847], ["O", 0.5907, 0.7027, 0.9947], ["O", 0.6826, 0.5752, 0.8663], ["O", 0.514, 0.1122, 0.9022], ["Ga", 0.7941, 0.3316, 0.8626], ["O", 0.5137, 0.5177, 0.6022], ["Si", 0.3067, 0.5903, 0.719], ["O", 0.2039, 0.6601, 0.8134], ["O", 0.2452, 0.69, 0.6404], ["O", 0.5864, 0.3156, 0.5993], ["Si", 0.9502, 0.088, 0.723], ["Ga", 0.2651, 0.1238, 0.5429], ["Si", 0.7232, 0.8599, 0.8999], ["Ga", 0.4978, 0.5499, 0.7763], ["N", 0.5644, 0.0956, 0.708], ["Si", 0.4144, 0.7035, 0.829], ["N", 0.1743, 0.8991, 0.5185], ["O", 0.9678, 0.2171, 0.7304], ["O", 0.9441, 0.7317, 0.6817], ["Si", 0.3257, 0.3558, 0.5143], ["Si", 0.8417, 0.0586, 0.5506], ["N", 0.7004, 0.2618, 0.5274], ["Si", 0.6487, 0.5959, 0.5176], ["N", 0.4478, 0.7351, 0.592], ["Si", 0.8637, 0.6854, 0.7115], ["Si", 0.8773, 0.1399, 0.8705], ["O", 0.8996, 0.038, 0.7611], ["N", 0.138, 0.299, 0.8533], ["O", 0.7172, 0.9415, 0.6542], ["Ga", 0.1597, 0.4568, 0.6787], ["Ga", 0.6303, 0.1928, 0.7395], ["O", 0.6518, 0.1439, 0.6289], ["Ga", 0.0842, 0.9912, 0.5437], ["Si", 0.4043, 0.8441, 0.6099], ["Ga", 0.4725, 0.1545, 0.8546], ["Ga", 0.4777, 0.7572, 0.6899], ["N", 0.3387, 0.1166, 0.842], ["O", 0.5253, 0.7025, 0.8523], ["Ga", 0.6489, 0.0548, 0.6685], ["Ga", 0.6578, 0.7151, 0.8308], ["Si", 0.3358, 0.4773, 0.9033], ["O", 0.6711, 0.8924, 0.5853], ["O", 0.4382, 0.9613, 0.7642], ["Si", 0.226, 0.3548, 0.6051], ["Ga", 0.1694, 0.1157, 0.6939], ["O", 0.5386, 0.055, 0.8235], ["Si", 0.7148, 0.4058, 0.7074], ["O", 0.7644, 0.8265, 0.5103], ["Si", 0.0669, 0.2905, 0.7382], ["Si", 0.7685, 0.6359, 0.8945], ["O", 0.5545, 0.645, 0.6724], ["O", 0.8965, 0.1638, 0.5408], ["O", 0.0679, 0.5556, 0.6689], ["Ga", 0.8601, 0.5392, 0.552], ["Ga", 0.5652, 0.6582, 0.5981], ["Si", 0.2938, 0.2535, 0.7523], ["Ga", 0.1809, 0.7371, 0.5986], ["Ga", 0.2011, 0.96, 0.6199], ["O", 0.8811, 0.5337, 0.6533], ["O", 0.2261, 0.4335, 0.5143], ["O", 0.9846, 0.8302, 0.8919], ["N", 0.075, 0.9758, 0.5961], ["O", 0.4281, 0.8938, 0.9263], ["N", 0.8054, 0.4135, 0.5736], ["Ga", 0.3852, 0.0644, 0.7949], ["O", 0.4013, 0.5969, 0.8088], ["Si", 0.1459, 0.5822, 0.7853], ["Si", 0.3305, 0.162, 0.6336], ["N", 0.3859, 0.5788, 0.5274], ["O", 0.9261, 0.3504, 0.8457], ["O", 0.0196, 0.2207, 0.595], ["O", 0.1348, 0.1136, 0.9923], ["Ga", 0.6469, 0.8314, 0.5414], ["Ga", 0.5, 0.3528, 0.897], ["O", 0.0663, 0.0478, 0.7183], ["O", 0.2038, 0.591, 0.7453], ["Si", 0.8147, 0.0894, 0.7896], ["O", 0.0286, 0.62, 0.7849], ["Ga", 0.9834, 0.6301, 0.6406], ["Si", 0.9336, 0.7554, 0.5861], ["Ga", 0.4213, 0.0967, 0.7103], ["O", 0.3359, 0.3498, 0.9038], ["N", 0.2124, 0.1651, 0.9167], ["O", 0.5698, 0.2855, 0.9368], ["O", 0.7714, 0.6049, 0.5203], ["O", 0.3224, 0.7128, 0.7067], ["O", 0.9761, 0.2036, 0.889], ["N", 0.3607, 0.0136, 0.5346], ["Si", 0.3341, 0.8788, 0.9599], ["O", 0.5177, 0.6907, 0.9242], ["Si", 0.2908, 0.8989, 0.5392], ["Si", 0.03, 0.2739, 0.6365], ["Ga", 0.6465, 0.1743, 0.914], ["N", 0.3944, 0.8367, 0.6581], ["Ga", 0.2408, 0.5725, 0.5227], ["Si", 0.6738, 0.609, 0.664], ["Ga", 0.0025, 0.6963, 0.9023], ["O", 0.4526, 0.17, 0.6257], ["O", 0.0631, 0.3065, 0.7832], ["O", 0.9201, 0.8508, 0.4672], ["O", 0.6948, 0.282, 0.7014], ["Si", 0.8882, 0.8521, 0.5113], ["Si", 0.0178, 0.3172, 0.8737], ["N", 0.7401, 0.6701, 0.6993], ["N", 0.6432, 0.9406, 0.8764], ["Ga", 0.4384, 0.7099, 0.5398], ["N", 0.359, 0.1456, 0.7543], ["Ga", 0.6629, 0.376, 0.557], ["O", 0.1516, 0.4717, 0.8049], ["O", 0.2943, 0.281, 0.6317], ["O", 0.1907, 0.2882, 0.5684], ["O", 0.6065, 0.4835, 0.5301], ["N", 0.837, 0.0243, 0.5965], ["O", 0.5536, 0.453, 0.8075], ["O", 0.8393, 0.547, 0.7988], ["Ga", 0.0496, 0.6645, 0.5256], ["O", 0.3522, 0.3326, 0.7256], ["O", 0.6658, 0.4635, 0.7428], ["Si", 0.5598, 0.1874, 0.6041], ["Ga", 0.6516, 0.7027, 0.7398], ["Ga", 0.9615, 0.0163, 0.6224], ["O", 0.7393, 0.0052, 0.8102], ["N", 0.7108, 0.6311, 0.9391], ["Ga", 0.4009, 0.4887, 0.5722], ["N", 0.0399, 0.7518, 0.6155], ["Si", 0.7655, 0.9213, 0.6122], ["O", 0.596, 0.1302, 0.4837], ["O", 0.8768, 0.1446, 0.8241], ["N", 0.9593, 0.7726, 0.5387], ["Ga", 0.0418, 0.8413, 0.661], ["Si", 0.2151, 0.6591, 0.9583], ["Ga", 0.233, 0.1922, 0.8642], ["Si", 0.3929, 0.4321, 0.7028], ["O", 0.0819, 0.1866, 0.6616], ["Si", 0.6423, 0.1436, 0.5262], ["O", 0.8644, 0.7233, 0.7568], ["O", 0.5451, 0.932, 0.5254], ["O", 0.8961, 0.4829, 0.9641], ["O", 0.152, 0.6473, 0.4883], ["N", 0.4652, 0.4903, 0.9028], ["O", 0.1986, 0.6379, 0.0037], ["Si", 0.498, 0.8571, 0.7732], ["O", 0.2986, 0.2337, 0.5082], ["Si", 0.6314, 0.9734, 0.8289], ["N", 0.1836, 0.8752, 0.6662], ["N", 0.5369, 0.2824, 0.8539], ["Si", 0.9418, 0.9359, 0.9086], ["N", 0.123, 0.1262, 0.532], ["Ga", 0.9545, 0.4639, 0.6933], ["O", 0.1188, 0.3704, 0.6306], ["Si", 0.2317, 0.6323, 0.8565], ["O", 0.4664, 0.9485, 0.5966], ["Si", 0.9024, 0.4761, 0.9179], ["O", 0.7114, 0.3681, 0.8209], ["Ga", 0.5473, 0.9806, 0.9149], ["N", 0.8937, 0.6009, 0.8981], ["O", 0.6899, 0.6402, 0.6198], ["O", 0.1788, 0.2277, 0.7315], ["O", 0.8454, 0.8231, 0.6056], ["N", 0.5433, 0.7939, 0.7346], ["Si", 0.1542, 0.3491, 0.8094], ["O", 0.902, 0.0198, 0.8786], ["N", 0.3062, 0.1029, 0.6756], ["O", 0.1216, 0.6282, 0.8784], ["O", 0.9149, 0.5738, 0.7269], ["O", 0.6419, 0.0542, 0.9486], ["Ga", 0.8603, 0.2989, 0.5386], ["O", 0.4158, 0.7961, 0.7995], ["O", 0.7995, 0.4192, 0.9036], ["O", 0.278, 0.4625, 0.5969], ["O", 0.247, 0.9665, 0.9587], ["N", 0.7464, 0.7552, 0.8729], ["O", 0.8382, 0.3923, 0.7143], ["N", 0.083, 0.6569, 0.9464], ["O", 0.4066, 0.3643, 0.5482], ["O", 0.0142, 0.3203, 0.5332], ["O", 0.3844, 0.8874, 0.0016], ["O", 0.6184, 0.6142, 0.473], ["Si", 0.9119, 0.6116, 0.7723], ["O", 0.749, 0.1662, 0.7646], ["N", 0.0209, 0.4182, 0.9076], ["Si", 0.4806, 0.008, 0.5562], ["Ga", 0.3948, 0.7516, 0.9097], ["O", 0.3798, 0.3773, 0.4723], ["O", 0.2625, 0.3069, 0.7923], ["N", 0.6876, 0.4684, 0.663], ["N", 0.2964, 0.757, 0.9486], ["N", 0.2802, 0.8612, 0.5879], ["O", 0.5978, 0.8683, 0.8043], ["N", 0.2565, 0.5344, 0.9396], ["O", 0.8234, 0.9043, 0.927], ["Ga", 0.1412, 0.0628, 0.9424], ["O", 0.6523, 0.8337, 0.9394], ["Si", 0.2765, 0.7823, 0.6686], ["O", 0.9536, 0.9449, 0.6656], ["Ga", 0.7071, 0.5003, 0.7926], ["N", 0.3299, 0.715, 0.8658], ["N", 0.5489, 0.1228, 0.5607], ["O", 0.1612, 0.6431, 0.5598], ["Ga", 0.8254, 0.4225, 0.6282], ["O", 0.2719, 0.0966, 0.6001], ["Ga", 0.5514, 0.5883, 0.8858], ["Ga", 0.5626, 0.423, 0.6378], ["Si", 0.0813, 0.2325, 0.5549], ["O", 0.0223, 0.9886, 0.9374], ["O", 0.2735, 0.5162, 0.8661], ["Ga", 0.8508, 0.2533, 0.6932], ["O", 0.9805, 0.5405, 0.5227], ["N", 0.2909, 0.4984, 0.6846], ["N", 0.7651, 0.1969, 0.8855], ["N", 0.4211, 0.5348, 0.7326], ["O", 0.9067, 0.6314, 0.5888], ["Ga", 0.1152, 0.5203, 0.9176], ["O", 0.4775, 0.3869, 0.6746], ["O", 0.8586, 0.3648, 0.4905], ["Si", 0.6185, 0.7142, 0.9514], ["N", 0.5914, 0.6953, 0.542], ["O", 0.9153, 0.9712, 0.5266], ["N", 0.6366, 0.6341, 0.7863], ["Ga", 0.2814, 0.2612, 0.9429], ["O", 0.7309, 0.055, 0.5301], ["N", 0.3394, 0.3207, 0.9846], ["O", 0.8593, 0.1123, 0.6913], ["O", 0.5653, 0.2656, 0.7768], ["N", 0.0683, 0.3932, 0.7115], ["Si", 0.5874, 0.3338, 0.8136], ["N", 0.914, 0.3208, 0.6505], ["O", 0.3522, 0.8062, 0.5154]]}, "definitions": "The barrier for holes is the channel's valence edge less the insulator's, and that for electrons is the insulator's conduction edge less the channel's. By our own rule, the glass's valence edge passes over one filled level for every 20 anions, which in oxides usually puts it 0.2 to 0.7 eV under the highest, and with nitrogen can put it further. Its conduction edge passes over up to as many empty levels that are spread over fewer than ten atoms.", "notes_on_the_results": {"caveats": ["The channel has next to no gap in this calculation, and any that the real one has would lower the barrier for electrons."]}, "run_times": ["r²SCAN and HSE06 on the channel's crystal in our DFT code (8 atoms): 59 s on 16 vCPUs (AMD EPYC).", "melt, quench and vibrations of the glass with PET-MAD, 6 runs (126 atoms): 2,041 to 3,072 s each on 4 vCPUs (AMD EPYC).", "r²SCAN relaxation of the glass in our DFT code, 6 runs (126 atoms): 145 to 223 s each on 16 vCPUs (AMD EPYC).", "levels of the glass in our DFT code, once with HSE06 and twice with dielectric-dependent PBE0, 6 runs (126 atoms): 369 to 1,123 s each on 16 vCPUs (AMD EPYC, Intel Xeon).", "melt and quench of the insulator on the channel with PET-MAD, 10 runs (315 atoms): 824 to 2,307 s each on 16 vCPUs (AMD EPYC, Intel Xeon).", "r²SCAN relaxation of the stack in our DFT code, 10 runs (315 atoms): 440 to 1,023 s each on 16 vCPUs (AMD EPYC, Intel Xeon)."]}